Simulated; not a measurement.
{"formula": "TiRhGa", "space_group": "P-62m", "property": "Bader charges", "method": {"name": "r²SCAN, with Bader's analysis of the density", "program": "our DFT code", "known_error": "In our tests on over 100 crystals, our DFT code's and VASP's mean charges of an element differed by 0.01 e in the median, and by about 0.3 e at most, in perchlorates, where our DFT code's match a calculation with all the electrons."}, "notes": ["Sites are numbered by element in the order of the structure's list, and are given only where an element's atoms differ by 0.05 e or more.", "A Bader charge is not an oxidation state: in a salt it's usually smaller, and in an alloy it also counts how the atoms share the space.", "Our own script averages the atoms' charges, and gives any maximum of the density on a bond between two like atoms of a non-metal or metalloid to those atoms.", "Electrons between the atoms, as in an electride, count as an atom's unless the density has a maximum there."], "structure": {"cell": {"a": 7.209, "c": 2.96}, "sites": [["Ti", "3f", 0.378, 0, 0], ["Rh", "1a", 0, 0, 0], ["Rh", "2d", "1/3", "2/3", 0.5], ["Ga", "3g", 0.71, 0, 0.5]], "relaxed_in": "r²SCAN", "starting_structure": "a calculated one from the Open Quantum Materials Database"}, "values": {"mean_charges_e": {"Ti": 1.43, "Rh": -1.38, "Ga": -0.05}, "charges_of_unlike_sites_e": {"Rh1": -1.16, "Rh2": -1.49}, "mean_basin_volumes_Å3": {"Ti": 10.1, "Rh": 19.7, "Ga": 14.6}}, "ground_state": {"method": "r²SCAN", "program": "our DFT code", "energy_above_hull_meV_per_atom": 3, "magnetic_order": "none"}, "run_times": {"this_property": ["Our DFT code, r²SCAN single point with Bader charges (9 atoms, 833 k-points): 34 s on 4 vCPUs (AMD EPYC)."]}}